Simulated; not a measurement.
{"formula": "BaGe", "space_group": "Cmcm", "property": "electron–phonon coupling and superconductivity", "method": {"name": "Harmonic phonons and their coupling to the electrons by linear response in r²SCAN, without spin–orbit coupling, and then the isotropic Eliashberg equations, with an assumed μ* of 0.13, the conventional value (arXiv:cond-mat/9604124), which we take at the phonons' root mean square energy", "program": "dft", "known_error": "In our tests on 39 superconductors it gave 0.3 to 5.5 times the measured transition temperature, and typically 1.3 times, on 20 its λ was typically 1.5 times the value inferred from experiment, and a few metals that hardly superconduct, or don't, got transitions of up to 12 K."}, "notes": ["The mesh of phonons stands for a supercell 12 Å wide. The electrons' smearing of 0.4 eV, with which the phonons were calculated, can hide a weak charge-density wave. For the sums over the Fermi surface, the phonons and their coupling were interpolated onto a much denser mesh.", "A transition temperature of zero means that none was found down to 0.1 K."], "caution": "Some of these results are doubtful; see the notes after them.", "structure": {"cell": {"a": 5.08, "b": 12.061, "c": 4.322}, "sites": [["Ba", "4c", 0, 0.1365, 0.25], ["Ge", "4c", 0, 0.4361, 0.25]], "relaxed_in": "r²SCAN", "starting_structure": "a measured one from the Crystallography Open Database"}, "values": {"electron_phonon_coupling_lambda": 0.18, "lambda_by_the_element_that_moves": {"Ba": 0.09, "Ge": 0.09}, "three_lowest_branches_share_of_lambda_percent": 24, "most_strongly_coupled_share_of_the_zone_that_gives_half_of_lambda_percent": 14, "superconducting_temperature_K": 0.0, "superconducting_temperature_at_other_mu_star_K": {"0.10": 0, "0.16": 0}, "superconducting_temperature_anisotropic_K": 0.0, "sommerfeld_coefficient_with_phonon_enhancement_mJ_per_K2_per_mol_of_formula_units": 1.4, "states_of_both_spins_at_fermi_level_per_eV_per_atom": 0.25, "plasma_energy_eV": 1.8, "root_mean_square_fermi_speed_1e6_m_per_s": 0.41, "coupling_weighted_logarithmic_mean_phonon_energy_meV": 10, "coupling_weighted_root_mean_square_phonon_energy_meV": 13, "lambda_times_mean_square_phonon_energy_meV2": 29, "phonon_energy_below_which_half_of_lambda_lies_meV": 11, "highest_phonon_energy_meV": 23}, "ground_state": {"method": "r²SCAN", "program": "dft", "energy_above_hull_meV_per_atom": 0, "magnetic_order": "none"}, "notes_on_the_results": {"notes": ["With an eighth of the points on the mesh for the Fermi surface, λ comes out 2% higher. The full mesh's density of states is within 3% of the converged one. The phonons' own mesh wasn't refined. The phonons were calculated directly at none of the wavevectors that would double the primitive cell, so an instability there could be missed."]}, "run_times": {"this_property": ["r²SCAN single point (4 atoms, 80 k-points): 5 s on 4 vCPUs (AMD EPYC).", "r²SCAN relaxation (4 atoms, 270 k-points, 3 steps): 9 s on 4 vCPUs (AMD EPYC).", "r²SCAN relaxation (4 atoms, 1,760 k-points, 4 steps): 12 s on 16 vCPUs (AMD EPYC).", "r²SCAN DFPT electron–phonon coupling with its ground state, Boltzmann resistivity and Eliashberg equations (4 atoms, 405 k-points, 15-point q-mesh, 7,680-point fine k- and q-mesh): 81 min on 60 vCPUs (Intel Xeon).", "Together these used 81 vCPU-hours."]}}